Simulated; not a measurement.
{"formula": "K2TiSe3", "space_group": "C2/c", "property": "orbital make-up of the electronic states", "method": {"name": "r²SCAN+rVV10, with Löwdin's projections of the states", "program": "our DFT code", "known_error": "In our tests on 61 crystals, our DFT code and VASP agreed within 0.05 eV on a centre and 1 point on a share nine times in ten, but another choice of orbitals often changes a share by 10 to 60% of itself, and typically moves a centre by 0.1 eV, or by 0.3 for an early metal's d and 0.7 for a metal's p."}, "notes": ["Our DFT code projects the states on free atoms' orbitals, made orthogonal by Löwdin's method, and our own script averages over energy, so counts and shares are approximate.", "A shell's centre is the mean energy of the middle 80% of its filled states, over all its element's atoms, and its marks are the means around their 10% and 90% points. Its count includes its share of the bonds, so a formally empty shell has one too.", "Energies are from the valence-band top, and states are counted down to −17 eV. A shell may have gaps between its marks, so its centre is a mean and needn't be a level. Weight in a distant band can pull a mark far out, and the centre too.", "The shares of the highest filled and the lowest empty state are means over any states that are degenerate with them. Those within 0.3 eV can differ, since a flatter band nearby can outweigh that state.", "The rest of the states lies in shells that aren't named, such as most elements' outer s, or in no orbital, as between the atoms. Most metals' empty p shells aren't projected on, so their neighbours' counts and shares take in part of that weight.", "These states are calculated without spin–orbit coupling, which would split Se 4p.", "The remaining notes are on the crystal's structure and ground state.", "The gap in r²SCAN+rVV10 is typically 20 to 30% too narrow, by our tests."], "values": {"filled_shells": {"K 3p": {"electrons_per_atom": 6.0, "centre_eV": -13.65, "lower_mark_eV": -13.8, "upper_mark_eV": -13.5}, "Ti 3d": {"electrons_per_atom": 2.7, "centre_eV": -2.18, "lower_mark_eV": null, "upper_mark_eV": -1.0}, "Se 4p": {"electrons_per_atom": 4.9, "centre_eV": -1.92, "lower_mark_eV": -3.3, "upper_mark_eV": -0.6}}, "shares_within_0.3_eV_of_the_valence_band_top_percent": {"Se 4p": 87, "Ti 3d": 10, "the rest": 3}, "shares_within_0.3_eV_of_the_conduction_band_bottom_percent": {"Ti 3d": 83, "Se 4p": 10, "the rest": 7}, "shares_of_the_highest_filled_state_percent": {"Se 4p": 90, "Ti 3d": 9, "the rest": 2}, "shares_of_the_lowest_empty_state_percent": {"Ti 3d": 84, "Se 4p": 8, "the rest": 8}}, "structure": {"cell": {"a": 11.978, "b": 8.61, "c": 6.844, "beta": 95.26}, "sites": [["K", "8f", 0.1569, 0.1683, 0.2047], ["Ti", "4e", 0, 0.5848, 0.25], ["Se", "4e", 0, 0.8558, 0.25], ["Se", "8f", 0.1422, 0.4754, 0.4994]], "relaxed_in": "r²SCAN+rVV10", "starting_structure": "a calculated one, made by putting other elements into a structure from the Materials Project or the Crystallography Open Database and relaxing it with the learned potential PET-OMat"}, "ground_state": {"method": "r²SCAN+rVV10", "program": "our DFT code", "energy_above_hull_meV_per_atom": 0, "magnetic_order": "none"}, "notes_on_the_results": {"notes": ["Part of Ti 3d lies far down, among the s bands, which pull its lower mark down to −5.8 eV, so that isn't given as a value.", "The highest energy at which K 3p holds most of the states is −13.55 eV, and the next band begins 0.65 eV above that."]}, "run_times": {"this_property": ["Our DFT code, r²SCAN+rVV10 single point with density of states (12 atoms, 4×4×4 k-mesh, 8×8×8 k-mesh for the density of states): 71 s on 16 vCPUs (Intel Xeon)."]}}